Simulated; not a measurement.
{"formula": "GaP3O9", "space_group": "P2_1/c", "property": "lattice thermal conductivity", "of": {"temperature_K": 600}, "method": {"name": "the phonons' Boltzmann equation with three-phonon, four-phonon and isotope scattering, and wave-like tunnelling between branches, on forces from r²SCAN", "program": "The DFT code, and phono3py 4.13, with our own scripts for the force constants, the four-phonon rates and the isotopes' scattering", "known_error": "In our test of r²SCAN near 300 K on 44 crystals that are bonded in three dimensions, it lay typically 13% above single crystals' measured values and 50% above polycrystals', and one in ten was off by a factor of 2. Our first tests had four-phonon rates from the quartic constants alone. With this record's method, on r²SCAN's or r²SCAN+rVV10's forces from the DFT code, 68 crystals' conductivities near 300 K lay a median of 12% above their measured values, and missed them by a factor of 1.3 on average. Most of those have no molecular ion."}, "notes": ["The crystal is taken as perfectly ordered, and any mixing of its elements on one kind of site, as in a solid solution, would usually lower the conductivity, and greatly if their masses differ widely.", "The conductivity is a mean over directions, for the perfect lattice as it is at 0 K, whether or not that survives to this temperature.", "The force constants were fitted to the forces in 70 randomly displaced supercells, with Born charges found by perturbation theory with r²SCAN.", "The strongest bonds set the cubic forces' share, which says little of a loosely held atom.", "The carriers' medians are weighted by the heat that each mode carries, and that of the free path needn't be the product of the other two. These medians follow whichever modes still carry the heat, so more scattering can raise them.", "Branches are counted from the lowest at each wavevector.", "The phonons' mesh has 75 wavevectors, and a listed mode's share of the heat is that of all its equivalent wavevectors together. The modes nearest Γ also stand for the longer waves that the mesh misses, so their shares, and those of the lowest frequencies, depend on the mesh. The four-phonon rates are sampled at random, so the lifetime and share of a mode that is scattered mostly that way can be far off.", "Tunnelling between branches is in the conductivity, and is left out of the shares of the heat and of the medians.", "An element's sites are numbered in the order in which the structure lists them.", "Wavevectors q are in the reciprocal axes of the conventional cell.", "The remaining notes are on the crystal's structure and ground state.", "The gap in r²SCAN is typically 20 to 30% too narrow, by our tests."], "values": {"conductivity_W_per_m_K": 1.6, "conductivity_by_axis_W_per_m_K": {"a": 1.6, "b": 1.4, "c": 1.9}, "principal_conductivities_W_per_m_K": [1.4, 1.6, 1.9], "isotopically_pure_conductivity_W_per_m_K": 1.6, "conductivity_in_100_nm_grains_W_per_m_K": 1.5, "conductivity_by_axis_within_one_100_nm_grain_W_per_m_K": {"a": 1.5, "b": 1.2, "c": 1.7}, "frequency_below_which_heat_is_carried_in_100_nm_grains_cm-1": {"50%": 75, "90%": 319}, "percent_of_heat_by_the_lowest_three_branches_in_100_nm_grains": 35, "lattice_thermal_diffusivity_mm2_per_s": 0.68, "isochoric_heat_capacity_MJ_per_m3_K": 2.39, "heat_carriers": {"median_free_path_nm": 4.3, "median_speed_km_per_s": 2.6, "median_lifetime_ps": 1.9, "percent_of_heat_capacity_that_carries_half_the_heat": 1.1}, "frequency_below_which_heat_is_carried_cm-1": {"50%": 65, "90%": 272}, "percent_of_heat_by_frequency_cm-1": {"0 to 100": 65, "100 to 200": 21, "200 to 300": 4, "300 to 400": 2, "400 to 500": 1, "500 to 600": 1, "over 600": 4}, "percent_of_heat_by_branch": {"1": 16, "2": 19, "3": 8, "4": 9, "5": 4, "6": 2, "7 to 156": 43}, "modes_that_carry_the_most_heat": [{"branch": 2, "at": "q = (0, 1/3, 0)", "equivalent_wavevectors": 2, "frequency_cm-1": 31, "speed_km_per_s": 4.0, "lifetime_ps": 22, "percent_of_heat": 7.7}, {"branch": 4, "at": "q = (0, 0, 1/5)", "equivalent_wavevectors": 2, "frequency_cm-1": 52, "speed_km_per_s": 5.5, "lifetime_ps": 6.2, "percent_of_heat": 4.5}, {"branch": 2, "at": "q = (0, 0, 1/5)", "equivalent_wavevectors": 2, "frequency_cm-1": 35, "speed_km_per_s": 3.8, "lifetime_ps": 12, "percent_of_heat": 4.2}, {"branch": 1, "at": "q = (0, 0, 1/5)", "equivalent_wavevectors": 2, "frequency_cm-1": 30, "speed_km_per_s": 3.6, "lifetime_ps": 14, "percent_of_heat": 4.2}, {"branch": 1, "at": "q = (0, 1/3, 0)", "equivalent_wavevectors": 2, "frequency_cm-1": 24, "speed_km_per_s": 3.2, "lifetime_ps": 16, "percent_of_heat": 3.6}, {"branch": 3, "at": "q = (0, 1/3, 1/5)", "equivalent_wavevectors": 4, "frequency_cm-1": 42, "speed_km_per_s": 3.4, "lifetime_ps": 6.1, "percent_of_heat": 2.9}, {"branch": 2, "at": "q = (1/5, 0, 0)", "equivalent_wavevectors": 2, "frequency_cm-1": 39, "speed_km_per_s": 3.3, "lifetime_ps": 7.8, "percent_of_heat": 2.7}, {"branch": 1, "at": "q = (1/5, 0, 0)", "equivalent_wavevectors": 2, "frequency_cm-1": 37, "speed_km_per_s": 3.0, "lifetime_ps": 8.5, "percent_of_heat": 2.5}], "heat_capacity_weighted_anharmonic_linewidth_percent_of_frequency": 3.3, "cubic_forces_at_classical_thermal_displacements_percent_of_harmonic": 18, "four_phonon_percent_of_heat_carrying_phonons_scattering": 17, "tunnelling_percent_of_conductivity": 37}, "structure": {"cell": {"a": 6.204, "b": 15.243, "c": 8.303, "beta": 105.77}, "sites": [["Ga", "4e", 0.1179, 0.1377, 0.3779], ["P", "4e", 0.149, 0.0444, 0.7208], ["P", "4e", 0.2043, 0.1615, 0.0171], ["P", "4e", 0.413, 0.613, 0.207], ["O", "4e", 0.055, 0.0111, 0.34], ["O", "4e", 0.0635, 0.1535, 0.1356], ["O", "4e", 0.1609, 0.0748, 0.9057], ["O", "4e", 0.1745, 0.1221, 0.6188], ["O", "4e", 0.1801, 0.2385, 0.9052], ["O", "4e", 0.1967, 0.6599, 0.1425], ["O", "4e", 0.3702, 0.5142, 0.2545], ["O", "4e", 0.432, 0.1123, 0.4016], ["O", "4e", 0.4641, 0.1531, 0.1141]], "relaxed_in": "r²SCAN", "starting_structure": "a calculated one from the Materials Cloud three-dimensional crystals database, as copied in the data set Massive Atomic Diversity"}, "ground_state": {"method": "r²SCAN", "program": "dft", "energy_above_hull_meV_per_atom": 0, "magnetic_order": "none"}, "notes_on_the_results": {"notes": ["The isotopes' scattering is by Tamura's formula, with each atom's density of modes from our own sum over 6,410 wavevectors, in place of phono3py's widths.", "The four-phonon rates are our own sum of the golden rule. Beside the quartic constants, their amplitude has the cubic ones in second order, which cancel much of the quartic term where stiff bonds swing.", "Resonances, which the three-phonon rates already count, are subtracted from the four-phonon ones, and a rate that then falls below zero is set to zero.", "The direction of the lowest principal value lies along b.", "The conductivity may not be converged, since the mesh of phonons has only 75 wavevectors.", "The value along c is rough, since in the relaxation-time approximation it changes by 22% between a coarser mesh of phonons and this one.", "The conductivity would be 14% higher without four-phonon scattering, and unchanged in the relaxation-time approximation.", "Our own correction for the longest sound waves, which phono3py's mesh samples poorly, gives 10% of the conductivity.", "The grains' walls are taken to scatter every phonon. The conductivity in grains includes 0.61 W/(m K) of tunnelling, which was calculated again with the walls' scattering added to the modes' widths. The values by axis within one grain include tunnelling.", "Tunnelling isn't calculated again for the mean values without four-phonon scattering and with one isotope of each element, but is held at 0.61 W/(m K).", "By the fitted force constants, the lowest optical mode at Γ is 55 cm⁻¹, with 60% of its kinetic energy on O (15% on O3), 21% on P and 20% on Ga; and the lowest mode of the waves that double the cell, at q = (1/2, 0, 0), is 29 cm⁻¹, with 70% of its kinetic energy on O (17% on O3 and 16% on O7), 17% on P and 13% on Ga. Under 40 cm⁻¹ the fit can be off by tens of cm⁻¹, and can hide a weak instability. A mode can be low because its atoms are heavy, so these shares needn't show which atom is held most loosely.", "A separate calculation of its harmonic spectrum, by frozen waves, found no imaginary mode at its own wavevectors."]}, "run_times": {"this_property": ["Drawing of randomly displaced supercells: 9 s on 4 vCPUs (AMD EPYC).", "r²SCAN single point, 74 runs: from 11 s (208 atoms, 1 k-point) to 1.7 min (260 atoms, 2 k-points) on 16 vCPUs, summing to 51 min.", "r²SCAN DFPT permittivity and Born charges with their ground state (52 atoms, 12 k-points, further k-points of its own for the field's response): 74 s on 16 vCPUs (Intel Xeon).", "phono3py and our own script, phonon Boltzmann transport with three-phonon scattering and randomly sampled four-phonon processes, after a fit of force constants to given forces (52 atoms, 75 three-phonon q-points): 44 min on 16 vCPUs (AMD EPYC).", "Together these used 26 vCPU-hours."]}}